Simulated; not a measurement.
{"formula": "C2H4LiN5O6", "space_group": "C2/c", "property": "band gap", "method": {"name": "HSE06, without phonons or spin–orbit coupling, but for the values that name the coupling", "program": "dft", "known_error": "In our tests on crystals other than halides to which it gave 4 to 6 eV, HSE06 missed 14 measured band gaps by 0.4 eV on average, nearly always too narrow, and 28 edges of absorption by as much, either way."}, "notes": ["HSE06's band edges were sought on its k-mesh, at points where the ground state's bands lie at or near their edges, and where its own levels pointed to a narrower gap. So a place that symmetry doesn't fix is usually taken from those bands, and is only rough.", "Coordinates of k are in the reciprocal axes of the conventional cell."], "structure": {"cell": {"a": 15.134, "b": 8.281, "c": 6.155, "beta": 113.89}, "sites": [["Li", "4e", 0, 0.0623, 0.25], ["C", "8f", 0.0694, 0.4265, 0.2676], ["O", "8f", 0.0834, 0.0906, 0.6612], ["O", "8f", 0.1748, 0.2303, 0.2706], ["O", "8f", 0.2216, 0.4811, 0.3025], ["N", "4e", 0, 0.3223, 0.25], ["N", "8f", 0.046, 0.4174, 0.7617], ["N", "8f", 0.1623, 0.3748, 0.2824], ["H", "8f", 0.0836, 0.2037, 0.7076], ["H", "8f", 0.1504, 0.0649, 0.6952]], "relaxed_in": "r²SCAN+rVV10", "starting_structure": "a calculated one from the Materials Cloud three-dimensional crystals database, as copied in the data set Massive Atomic Diversity"}, "values": {"band_gap_eV": 4.08, "gap_type": "indirect", "valence_top_at": "zone-boundary point k = (1, 0, 0)", "conduction_bottom_at": "near k = (0.36, 0, −0.41)", "least_direct_gap_eV": 4.14, "least_direct_gap_at": "Γ", "band_gap_with_spin_orbit_eV": 4.08}, "ground_state": {"method": "r²SCAN+rVV10", "program": "dft", "energy_above_hull_meV_per_atom": 488, "band_gap_eV": 3.12, "magnetic_order": "none"}, "notes_on_the_results": {"notes": ["Spin–orbit coupling doesn't change the gap in r²SCAN on this structure, and so is taken not to change HSE06's."]}, "run_times": {"this_property": ["HSE06 single point with band energies (36 atoms, 16 k-points, bands at 5 k-points): 22 s on 16 vCPUs (Intel Xeon).", "r²SCAN single point (36 atoms, 30 k-points): 13 s on 4 vCPUs (Intel Xeon).", "r²SCAN single point (36 atoms, 120 k-points): 18 s on 16 vCPUs (Intel Xeon).", "r²SCAN single point with band energies, 2 runs (36 atoms, 30 k-points): 17 s (bands at 43 k-points) and 18 s (bands at 77 k-points) on 16 vCPUs (Intel Xeon).", "r²SCAN+SOC single point with band energies (36 atoms, 30 k-points, with a search for the band edges over many further k-points): 44 s on 16 vCPUs (Intel Xeon).", "Together these used 33 vCPU-minutes.", "Of these, the runs added for a study of the band edges with spin–orbit coupling (methods run: r²SCAN, r²SCAN+SOC) used 27 vCPU-minutes.", "A calculation may also rest on runs that weren't added for it."]}}